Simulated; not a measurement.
{"formula": "Yb5Si4", "space_group": "Pnma", "property": "Bader charges", "method": {"name": "r²SCAN, with Bader's analysis of the density", "program": "our DFT code", "known_error": "In our tests on over 100 crystals, our DFT code's and VASP's mean charges of an element differed by 0.01 e in the median, and by about 0.3 e at most, in perchlorates, where our DFT code's match a calculation with all the electrons."}, "notes": ["Sites are numbered by element in the order of the structure's list, and are given only where an element's atoms differ by 0.05 e or more.", "A Bader charge is not an oxidation state: in a salt it's usually smaller, and in an alloy it also counts how the atoms share the space.", "Our own script averages the atoms' charges, and gives any maximum of the density on a bond between two like atoms of a non-metal or metalloid to those atoms.", "Electrons between the atoms, as in an electride, count as an atom's unless the density has a maximum there.", "The values leave out spin–orbit coupling.", "The remaining notes are on the crystal's structure and ground state.", "r²SCAN binds trivalent Yb too weakly, by about 0.6 eV for each Yb atom beyond its usual error, and divalent YbCl₂ by 0.4, in our tests against measurement. It also puts Yb's filled 4f levels too high, which narrows the gap of a compound of divalent Yb or closes it."], "caution": "The crystal's structure or ground state is in some doubt; see the notes after the results.", "values": {"mean_charges_e": {"Yb": 1.36, "Si": -1.7}, "charges_of_unlike_sites_e": {"Yb1": 1.32, "Yb2": 1.4, "Yb3": 1.35, "Si1": -1.71, "Si2": -1.65, "Si3": -1.73}, "mean_basin_volumes_Å3": {"Yb": 17.5, "Si": 30.5}}, "structure": {"cell": {"a": 7.325, "b": 14.81, "c": 7.715}, "sites": [["Yb", "4c", 0.145, 0.25, 0.0109], ["Yb", "8d", 0.0292, 0.5966, 0.6858], ["Yb", "8d", 0.1839, 0.6219, 0.177], ["Si", "4c", 0.0221, 0.25, 0.6012], ["Si", "4c", 0.2547, 0.25, 0.3795], ["Si", "8d", 0.1439, 0.0401, 0.9719]], "relaxed_in": "r²SCAN", "starting_structure": "a measured one from the Crystallography Open Database"}, "ground_state": {"method": "r²SCAN", "program": "our DFT code", "energy_above_hull_meV_per_atom": 0, "magnetic_order": "ferromagnetic", "kind_of_order_is_decided_in_this_method": false}, "notes_on_the_results": {"notes": ["The remaining notes are on the crystal's structure and ground state.", "Learned potentials relaxed some other structures of this formula and put them higher, and DFT didn't calculate them, so one may still be lower.", "The magnetic order is undecided, since the lowest states are too close to rank with confidence. DFT often gives a metal weak moments that the real one lacks, so this one's may not be real.", "Spin–orbit coupling takes the ground state's density of states at the Fermi level from 2.20 to 3.74 per eV per atom. So large a change may come from a sharp peak, and is then unreliable.", "Spin–orbit coupling takes the ground state's largest spin moment from 0.37 to 0.24 μB."]}, "run_times": {"this_property": ["Our DFT code, r²SCAN single point with Bader charges (36 atoms, 120 k-points, spin-polarised): 15 min on 16 vCPUs (Intel Xeon)."]}}